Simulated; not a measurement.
{"formula": "Sr2PdPuO6", "space_group": "R-3", "property": "magnetic ordering temperature, exchange couplings and magnons", "method": {"name": "r²SCAN+U (U = 1 eV on Pu) fit to collinear orders' energies, with a classical Monte Carlo", "program": "The DFT code and UppASD 6.0.2", "known_error": "Our tests had too few crystals with such spins to give its error."}, "notes": ["These values belong to the calculated collinear order, which may well not be the real one, and another order would have others.", "The couplings are from the energies of collinear orders, with the relaxed crystal held. 12 runs were made, in cells of up to 40 atoms. The k-meshes have 16 to 36 points.", "The Curie–Weiss temperature is much rougher than an ordering temperature, and can have the wrong sign where couplings compete.", "With the same couplings, quantum spins S would have mean-field and Curie–Weiss temperatures (S + 1)/S times as large as these classical ones.", "With a U the couplings and magnons may still be too strong. Classical spins order too low, which can hide that in the temperature.", "The remaining notes are on the crystal's structure and ground state.", "With spin–orbit coupling a gap in r²SCAN+U is usually too narrow, so it needn't be nearer the real one than the gap without.", "r²SCAN+U can choose the wrong magnetic order, or give one to a crystal that really has none."], "caution": "Some of these results are doubtful; see the notes after them.", "structure": {"cell": {"a": 5.872, "c": 13.959}, "sites": [["Sr", "6c", 0, 0, 0.2446], ["Pd", "3a", 0, 0, 0], ["Pu", "3b", 0, 0, 0.5], ["O", "18f", 0.0175, 0.4385, 0.7486]], "relaxed_in": "r²SCAN+U (U = 1 eV on Pu)", "starting_structure": "a calculated one from the Open Quantum Materials Database"}, "values": {"curie_temperature_K": null}, "ground_state": {"method": "r²SCAN+U", "program": "dft", "energy_above_hull_meV_per_atom": 51, "magnetic_order": "ferromagnetic", "kind_of_order_is_decided_in_this_method": false}, "notes_on_the_results": {"notes": ["The fit is too poor for any of the figures below to be given as a value. Such a misfit comes from couplings of more than two spins, from orbitals that are filled differently in different orders, or from longer couplings than could be fitted.", "They are fitted to E = −Σ J e·e over pairs of unit vectors, so a positive J favours parallel spins. There are 3 couplings, out to 8.2 Å, which take in those of longer bonds. Of the couplings, 1 is too small to tell from none, and taken as none. The fit misses the energies by 0.27 meV per spin, where those energies span 1.3 meV per spin. The spins are Pu 4.0 μB, by the orders' net moments. Spin–orbit coupling is left out, and the functional describes the f moments of Pu badly, so what follows may be far from the truth.", "The chief couplings in meV, each with the first atom's number of such neighbours: Pu–Pu +0.14 (6 at 5.76 Å), −0.13 (6 at 5.87 Å).", "All of one atom's couplings add up to: Pu +0.02 meV.", "Cooled in UppASD, the model ends in another collinear order, 0.26 meV per spin below this order. That gain is 97.2% of the cooled state's energy. In that state the Pu–Pu pairs at 5.76 Å that are parallel in this order have a mean cosine of +0.33, and the Pu–Pu pairs at 5.87 Å that are parallel in this order have a mean cosine of −0.33. The gain is under twice what the fit misses its own energies by, so it doesn't show which state is really lower.", "In a classical Monte Carlo (UppASD) the cooled state orders at 0.70 K, against 2.1 K in mean field. That state isn't the collinear order that was calculated. In one direction its order has next to no stiffness, since its layers or chains are hardly coupled or since couplings cancel, and a lone layer or chain of such spins never quite orders. So the Monte Carlo's figure is only an estimate: the temperature at which the order spreads across the finite sample that was simulated, or across one of its layers. Whether and where the real crystal orders would depend on its anisotropy and on quantum fluctuations, which are left out. The Curie–Weiss temperature is +0.06 K for these classical spins.", "The remaining notes are on the crystal's structure and ground state.", "The crystal's relaxation began in space group P-1 with 10 atoms in the primitive cell, and ended within 0.03 Å of the higher symmetry of space group R-3.", "The ground state's moments on plutonium are the spins alone, without the orbital moments that spin–orbit coupling brings. The real moments on plutonium, and their order, may be quite different, or they may vanish.", "The magnetic order is undecided, since the lowest states are too close to rank with confidence.", "The gap depends on the order: in r²SCAN+U and on the same k-points, another state, with opposed spins and no net moment, has a gap that is 0.07 eV wider."]}, "run_times": {"this_property": ["r²SCAN+U single point, 12 runs (spin-polarised): from 16 s (20 atoms, 32 k-points) to 1.8 min (40 atoms, 3×3×3 k-mesh) on 16 vCPUs, summing to 9.2 min.", "UppASD, classical Heisenberg Monte Carlo temperature scan with the model's ground state (1 spin and 6 couplings per cell, supercells of some thousands of spins): 50 s on 16 vCPUs (AMD EPYC).", "Together these used 2.7 vCPU-hours."]}}